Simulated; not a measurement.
{"formula": "MgPd8In2", "space_group": "C2/m", "property": "relaxed structure and formation energy", "method": {"name": "r²SCAN", "program": "dft", "known_error": "On alloys and other crystals with few anions or none in our tests, it missed measured formation enthalpies by 0.05 eV per atom and volumes by 1.5% on average. Its competing phases and elements may have used any of our builds. Put on one zero, their energies agreed within 0.13 meV per atom in nine of ten, but about one magnetic run in fifty ended in another state."}, "notes": ["A learned potential took the relaxation's first steps, and DFT finished it. No distortion of lower symmetry was looked for, except any that an order of spins or orbitals brings, so the crystal may be unstable against one.", "The hull is built from a list of measured and predicted phases of these elements, in the same method. Most of those were relaxed by a learned potential and then loosely by DFT, which in a few left the potential's cell as it was.", "In our tests the cohesive energies of 22 transition metals missed by 0.4 eV per atom on average, and a compound carries its elements' errors in proportion.", "The states at the Fermi level are averaged over about 0.1 eV.", "A label such as Pd1 counts that element's sites, in the structure's order.", "The formation energy is relative to hcp Mg, fcc Pd (ferromagnetic in r²SCAN, unlike the real metal; the moments lower that metal by about 10 meV per Pd atom) and tetragonal In.", "Our list of phases has no other structure of this formula, so none was compared."], "values": {"formation_energy_eV_per_atom": -0.479, "energy_above_hull_meV_per_atom": 46, "cohesive_energy_eV_per_atom": 4.05, "band_gap_eV": 0.0, "states_at_fermi_level_per_eV_per_atom": 0.35, "unenhanced_sommerfeld_coefficient_mJ_per_K2_per_mol_of_atoms": 0.82, "density_g_per_cm3": 10.49, "volume_Å3_per_atom": 15.9, "magnetic_order": "none", "dimensions_of_bonding": 3, "is_polar": false, "nearest_neighbours_Å": {"Pd–In": 2.68, "Mg–Pd": 2.69, "Pd–Pd": 2.74}, "neighbours": {"Mg": "12 Pd at 2.69 to 2.86 Å [cuboctahedron]", "Pd1": "3 In (2 at 2.78 and 1 at 2.91 Å), 8 Pd at 2.78 to 2.92 Å and 1 Mg at 2.79 Å [cuboctahedron]", "Pd2": "3 In (1 at 2.68 and 2 at 2.80 Å), 1 Mg at 2.69 Å and 8 Pd at 2.78 to 2.91 Å [cuboctahedron]", "Pd3": "7 Pd at 2.74 to 2.86 Å, 3 In (2 at 2.80 and 1 at 2.85 Å) and 2 Mg at 2.86 Å [cuboctahedron]", "Pd4": "1 In at 2.73 Å, 9 Pd at 2.74 to 2.92 Å and 2 Mg at 2.84 Å [cuboctahedron]", "In": "10 Pd at 2.68 to 2.91 Å and 2 In at 3.14 Å [cuboctahedron]"}, "shortest_distances_of_other_pairs_Å": {"Mg–In": 3.89}, "lowest_mixture_of_other_formulas": [{"formula": "Pd3In", "space_group": "I4/mmm", "share_of_atoms": 0.727, "formation_energy_eV_per_atom": -0.503, "structure_is_from": "the Materials Project"}, {"formula": "MgPd2", "space_group": "Pnma", "share_of_atoms": 0.273, "formation_energy_eV_per_atom": -0.587, "structure_is_from": "the Materials Project"}], "energy_above_that_mixture_meV_per_atom": 46}, "structure": {"cell": {"a": 14.108, "b": 4.099, "c": 6.331, "beta": 107.13}, "sites": [["Mg", "2a", 0, 0, 0], ["Pd", "4i", 0.0937, 0, 0.4553], ["Pd", "4i", 0.1754, 0, 0.9122], ["Pd", "4i", 0.3595, 0, 0.811], ["Pd", "4i", 0.461, 0, 0.2739], ["In", "4i", 0.2789, 0, 0.3419]], "relaxed_in": "r²SCAN", "before_relaxation": {"source": "a calculated one from the Alexandria database", "space_group": "C2/m", "cell": {"a": 14.243, "b": 4.148, "c": 6.373, "beta": 107.03}, "sites": [["Mg", "2a", 0, 0, 0], ["Pd", "4i", 0.0935, 0, 0.4551], ["Pd", "4i", 0.1754, 0, 0.9123], ["Pd", "4i", 0.3593, 0, 0.8106], ["Pd", "4i", 0.4611, 0, 0.2732], ["In", "4i", 0.2791, 0, 0.342]]}}, "notes_on_the_results": {"notes": ["No lower state came from starting with parallel spins."]}, "run_times": {"relaxation_and_ground_state": ["The learned potential PET-MAD, first guess at the structure, which DFT may not use (11 atoms): 10 s on 4 vCPUs (AMD EPYC).", "r²SCAN single point, 2 runs (11 atoms): 14 s (72 k-points, spin-polarised) and 15 s (200 k-points, light settings) on 4 vCPUs (Intel Xeon).", "r²SCAN single point, 3 runs (11 atoms): from 7 s (200 k-points, spin-polarised, light settings) to 11 s (560 k-points) on 16 vCPUs, summing to 28 s.", "r²SCAN relaxation, 2 runs (11 atoms, 5 steps): 14 s (243 k-points) and 19 s (560 k-points) on 16 vCPUs (AMD EPYC).", "r²SCAN single point with band energies (11 atoms, 300 k-points, bands at 348 k-points): 20 s on 16 vCPUs (AMD EPYC).", "Together these used 24 vCPU-minutes."]}}